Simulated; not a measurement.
{"formula": "Sm3ReO7", "space_group": "Amm2", "property": "surface energy and band edges", "of": {"face": "(1 0 0)", "terminations": ["Sm2O3, with 2 O at 1.56 Å beneath it as cut", "2 O, with SmRe at 0.32 Å, 2 O at 0.60 Å, Sm2O3 at 2.19 Å and 2 O at 3.79 Å beneath it as cut"]}, "method": {"name": "r²SCAN on a slab", "program": "our DFT code"}, "notes": ["The cut breaks 14.9 Sm–O (2.37 to 2.41 Å) and 2.5 Re–O (1.99 Å) bonds per nm², for the two new faces together.", "The slab's two sides differ, so its energy and stress are their means, and any pair of numbers is in the order of the terminations.", "The slab is bare and stoichiometric. A learned potential (PET-OMat) chose its cut and starting positions, from which r²SCAN relaxed it, with its middle held.", "The values leave out spin–orbit coupling.", "The remaining notes are on the crystal's structure and ground state.", "Sm is calculated as trivalent, with its 4f electrons held in the core, so their moment and levels are left out. Its PAW file is pslibrary's, regenerated with an added f projector that was set by agreement with VASP.", "Sm's empty 4f level may really lie below the conduction band, and narrow the gap.", "r²SCAN can choose the wrong magnetic order, or give one to a crystal that really has none."], "caution": "Some of these results are doubtful; see the notes after them.", "structure": {"cell": {"a": 7.507, "b": 10.676, "c": 7.527}, "sites": [["Sm", "4c", 0.2469, 0, 0], ["Sm", "4d", 0, 0.2209, 0.3373], ["Sm", "4e", 0.5, 0.2257, 0.7416], ["Re", "4c", 0.2523, 0, 0.541], ["O", "2a", 0, 0, 0.4603], ["O", "2b", 0.5, 0, 0.6361], ["O", "4d", 0, 0.1341, 0.0625], ["O", "4e", 0.5, 0.1314, 0.0186], ["O", "8f", 0.2126, 0.1245, 0.7367], ["O", "8f", 0.2918, 0.1324, 0.377]], "relaxed_in": "r²SCAN", "starting_structure": "a calculated one from the Materials Project", "slab": {"atoms": 176, "thickness_A": 30.0, "surface_cell": {"a": 6.53, "b": 12.49, "gamma": 99.9}}}, "values": {"mean_surface_energy_J_per_m2": null, "ionisation_energy_eV": null, "electron_affinity_eV": null}, "ground_state": {"method": "r²SCAN", "program": "our DFT code", "energy_above_hull_meV_per_atom": 29, "magnetic_order_without_4f_moments": "antiferromagnetic"}, "notes_on_the_results": {"notes": ["Those differ slightly, which adds to the error of any difference between the runs, and can by itself fail a check.", "The slab, or the cell that it's set against, may not have kept the crystal's state of spins and orbitals. More than 3.5 Å below the face, neighbouring atoms move 0.9 Å against each other as the slab relaxes, so it may no longer be a piece of this crystal. So its figures are unreliable, and none is given as a value.", "The remaining notes are on the crystal's structure and ground state.", "The crystal's relaxation began in space group Cmcm with 22 atoms in the primitive cell, and didn't keep that symmetry.", "Without a U, the gap in r²SCAN of a compound with moments on an open d shell can be several times too narrow.", "The ground state leaves out spin–orbit coupling, which is strong on Re, and can change or remove the moments, and with them the order and any gap."], "on_the_method": {"known_error": "None applies, since it gives no value."}}, "run_times": {"this_property": ["The learned potential PET-OMat, first guess at the structure, which DFT may not use (44 atoms): 9 s on 4 vCPUs (AMD EPYC).", "The learned potential PET-OMat, screening and relaxations of candidate slabs, 6 runs: from 8 s (at most 96 atoms) to 12 min (at most 200 atoms, 9 faces) on 16 vCPUs, summing to 24 min.", "Our DFT code, r²SCAN single point, 17 runs (spin-polarised): from 99 s (44 atoms, 60 k-points) to 52 min (220 atoms, 10 k-points, cell with vacuum) on 16 vCPUs, summing to 4.5 h.", "Our DFT code, r²SCAN single point, 9 runs (spin-polarised): from 13 min (132 atoms, 36 k-points, cell with vacuum) to 65 min (220 atoms, 27 k-points, cell with vacuum) on 32 vCPUs (Intel Xeon), summing to 5.3 h.", "Our DFT code, r²SCAN relaxation in a fixed cell, 5 runs (spin-polarised, cell with vacuum): from 4.9 min (88 atoms, 8 k-points, 14 steps) to 31 min (88 atoms, 8 k-points, 15 steps) on 16 vCPUs, summing to 97 min.", "Our DFT code, r²SCAN relaxation in a fixed cell, 4 runs (spin-polarised, cell with vacuum): from 29 min (132 atoms, 12 k-points, 8 steps) to 39 min (176 atoms, 18 k-points, 14 steps) on 32 vCPUs (Intel Xeon), summing to 2.4 h.", "Our DFT code, r²SCAN single point with band energies, 2 runs (176 atoms, 45 k-points, bands at 17 k-points, spin-polarised, cell with vacuum): 36 to 42 min each on 32 vCPUs (Intel Xeon).", "Our DFT code, r²SCAN single point with band energies (22 atoms, 36 k-points, bands at 1 k-point, spin-polarised): 52 s on 4 vCPUs (Intel Xeon).", "Our DFT code, r²SCAN single point with band energies (22 atoms, 64 k-points, bands at 1 k-point, spin-polarised): 27 s on 16 vCPUs (Intel Xeon).", "Our DFT code, HSE06 single point with band energies (22 atoms, 36 k-points, bands at 2 k-points, spin-polarised): 7.2 min on 16 vCPUs (Intel Xeon).", "Our DFT code, HSE06 single point, unfinished (88 atoms, 8 k-points, spin-polarised, cell with vacuum): 13 h on 32 vCPUs (Intel Xeon).", "Our DFT code, r²SCAN single point (264 atoms, 8 k-points, spin-polarised, cell with vacuum): 1.7 h on 32 vCPUs (Intel Xeon).", "Our DFT code, r²SCAN single point, out of memory, 2 runs (264 atoms, 24 k-points, spin-polarised, cell with vacuum): 16 to 18 s each on 16 vCPUs (Intel Xeon).", "Our DFT code, HSE06 single point, out of memory (132 atoms, 8 k-points, spin-polarised, cell with vacuum): 2.1 min on 16 vCPUs (Intel Xeon).", "Together these used 848 vCPU-hours.", "These runs were for 8 cuts of its faces together."]}}